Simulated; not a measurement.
{"formula": "YPtSi3", "space_group": "P2/m", "property": "electric field gradients and quadrupole couplings", "method": {"name": "r²SCAN", "program": "dft", "known_error": "These runs use's own PAW data, which differ from the ground state's."}, "notes": ["The gradients are for atoms at rest. Vzz is the tensor's principal value of largest size. A site's number counts its element's sites in the structure's order.", "Spin–orbit coupling is left out, which can move the gradients at and beside Pt. In our tests it moved some heavy elements' by next to nothing, and Bi's in Bi₂Se₃ by over half.", "We haven't compared a gradient at Pt with measurement, so the known error doesn't cover it."], "caution": "Some of these results are doubtful; see the notes after them.", "values": {"sites": {"Y": {"Vzz_1e21_V_per_m2": 1.77, "asymmetry": 0.17}, "Pt": {"Vzz_1e21_V_per_m2": -12.3, "asymmetry": 0.08, "Vzz_axis": "at 37° to its shortest bond (to Si)"}, "Si1": {"Vzz_1e21_V_per_m2": -3.03, "asymmetry": 0.87}, "Si2": {"Vzz_1e21_V_per_m2": 3.78, "asymmetry": 0.85}, "Si3": {"Vzz_1e21_V_per_m2": 3.2, "asymmetry": 0.83}}}, "structure": {"cell": {"a": 4.132, "b": 4.046, "c": 10.921, "beta": 100.84}, "sites": [["Y", "2m", 0.1693, 0, 0.3403], ["Pt", "2n", 0.3637, 0.5, 0.7773], ["Si", "2m", 0.472, 0, 0.1052], ["Si", "2n", 0.0685, 0.5, 0.1088], ["Si", "2n", 0.2788, 0.5, 0.5569]], "relaxed_in": "r²SCAN", "starting_structure": "a calculated one from the Alexandria database"}, "ground_state": {"method": "r²SCAN", "program": "dft", "energy_above_hull_meV_per_atom": 21, "magnetic_order": "none"}, "notes_on_the_results": {"notes": ["By Löwdin's projections in the DFT code, Pt's d orbitals hold 8.95 electrons, and dxy + dx²−y² − (dxz + dyz)/2 − dz² is −0.02, with z along the axis of Vzz. These counts move charge from anions to cations, so they compare only between sites with like neighbours, and to about 0.03 electron. A positive imbalance makes Vzz more positive, but uneven p orbitals, which aren't counted, often outweigh it.", "The gradient at Pt is what is left of large parts that cancel.", "At Y, Si1, Si2 and Si3, a coarser mesh of k-points may change the gradient by up to a quarter, or by 0.04 × 10²¹ V/m² where it is small.", "Where the asymmetry is near 1, Vzz's sign and axis say little."]}, "run_times": {"this_property": ["r²SCAN single point with electric field gradients (10 atoms, 2,340 k-points): 35 s on 16 vCPUs (Intel Xeon).", "r²SCAN single point with electric field gradients on a coarser k-mesh as a check (10 atoms, 1,040 k-points): 62 s on 4 vCPUs (Intel Xeon).", "r²SCAN single point (10 atoms, 480 k-points): 9 s on 16 vCPUs (AMD EPYC).", "Together these used 16 vCPU-minutes."]}}